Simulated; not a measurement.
{"formula": "Mg4NiPt5", "space_group": "P4/mmm", "property": "electric field gradients and quadrupole couplings", "method": {"name": "r²SCAN", "program": "our DFT code", "known_error": "These runs use our DFT code's usual PAW data, as the ground state did."}, "notes": ["The gradients are for atoms at rest. Vzz is the tensor's principal value of largest size. A coupling is the size of eQVzz/h, for the isotope's tabulated quadrupole moment Q (Stone, IAEA, INDC(NDS)-0833, 2021). A site's number counts its element's sites in the structure's order.", "Spin–orbit coupling is left out, which can move the gradients at and beside Pt. In our tests it moved some heavy elements' by next to nothing, and Bi's in Bi₂Se₃ by over half.", "The gradients are those of the magnetic state, whose order, uneven filling of the orbitals or slight distortion can give a site a gradient or an asymmetry that the structure's symmetry forbids. Where it makes a site's atoms differ, the largest is given. An NQR line leaves out the hyperfine field of that order, which would split it.", "The remaining notes are on the crystal's structure and ground state.", "r²SCAN can give a metal moments that are too large, or that the real one lacks, and can choose the wrong order."], "caution": "Some of these results are doubtful; see the notes after them.", "values": {"sites": {"Mg1": {"Vzz_1e21_V_per_m2": -0.73, "asymmetry": 0.0, "isotope": "25Mg", "quadrupole_coupling_size_MHz": 3.53, "highest_NQR_line_MHz": 1.06}, "Mg2": {"Vzz_1e21_V_per_m2": -0.82, "asymmetry": 0.0, "isotope": "25Mg", "quadrupole_coupling_size_MHz": 3.96, "highest_NQR_line_MHz": 1.19}, "Ni": {"Vzz_1e21_V_per_m2": 4.35, "asymmetry": 0.0, "isotope": "61Ni", "quadrupole_coupling_size_MHz": 17.0, "highest_NQR_line_MHz": 8.52}, "Pt1": {"Vzz_1e21_V_per_m2": 24.8, "asymmetry": 0.0, "Vzz_axis": "along c"}, "Pt2": {"Vzz_1e21_V_per_m2": 8.51, "asymmetry": 0.0, "Vzz_axis": "along c"}, "Pt3": {"Vzz_1e21_V_per_m2": 24.6, "asymmetry": 0.0, "Vzz_axis": "along c"}}}, "structure": {"cell": {"a": 2.925, "c": 17.526}, "sites": [["Mg", "2g", 0, 0, 0.1933], ["Mg", "2g", 0, 0, 0.3979], ["Ni", "1a", 0, 0, 0], ["Pt", "1d", 0.5, 0.5, 0.5], ["Pt", "2h", 0.5, 0.5, 0.0897], ["Pt", "2h", 0.5, 0.5, 0.2962]], "relaxed_in": "r²SCAN", "starting_structure": "a calculated one from the Alexandria database"}, "ground_state": {"method": "r²SCAN", "program": "our DFT code", "energy_above_hull_meV_per_atom": 34, "magnetic_order": "ferromagnetic", "kind_of_order_is_decided_in_this_method": false}, "notes_on_the_results": {"notes": ["By Löwdin's projections in our DFT code, Pt1's d orbitals hold 9.40 electrons, and dxy + dx²−y² − (dxz + dyz)/2 − dz² is −0.07, with z along the axis of Vzz; Pt2's d orbitals hold 9.24 electrons, and dxy + dx²−y² − (dxz + dyz)/2 − dz² is −0.10, with z along the axis of Vzz; Pt3's d orbitals hold 9.40 electrons, and dxy + dx²−y² − (dxz + dyz)/2 − dz² is −0.08, with z along the axis of Vzz. These counts move charge from anions to cations, so they compare only between sites with like neighbours, and to about 0.03 electron. A positive imbalance makes Vzz more positive, but uneven p orbitals, which aren't counted, often outweigh it.", "The gradient at Pt1, Pt2 and Pt3 is what is left of large parts that cancel.", "The gradient at Ni is less sure than the known error says. In our repeats of gradients over 0.3 × 10²¹ V/m² that passed our other checks, our DFT code's and VASP's sizes differed by over a quarter at 17 of 48 sites of Ni, against 4% of the sites of most other elements.", "At Mg1, Mg2 and Ni, a coarser mesh of k-points may change the gradient by up to a quarter, or by 0.04 × 10²¹ V/m² where it is small.", "We haven't compared a gradient at Pt1, Pt2 and Pt3 with measurement, so the known error doesn't cover it.", "The remaining notes are on the crystal's structure and ground state.", "The magnetic order is undecided, since the lowest states are too close to rank with confidence."]}, "run_times": {"this_property": ["Our DFT code, r²SCAN single point with electric field gradients (10 atoms, 2,646 k-points, spin-polarised): 2.6 min on 16 vCPUs (Intel Xeon).", "Our DFT code, r²SCAN single point with electric field gradients on a coarser k-mesh as a check (10 atoms, 1,350 k-points, spin-polarised): 5.9 min on 4 vCPUs (Intel Xeon).", "Our DFT code, r²SCAN single point (10 atoms, 1,152 k-points, spin-polarised): 49 s on 16 vCPUs (AMD EPYC).", "Together these used 78 vCPU-minutes."]}}